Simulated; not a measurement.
{"formula": "AgPd2O3", "space_group": "P-3m1", "property": "magnetic ground state among collinear orders", "method": {"name": "r²SCAN", "program": "dft", "known_error": "On insulators without a U in our tests, it told rightly whether a magnet has a net moment or is an antiferromagnet in 124 of 135, missed measured ordered moments by 0.4 μB on average, and gave an order to 9 of 22 that really have none. Its competing phases and elements may have used any of our builds. Put on one zero, their energies agreed within 0.13 meV per atom in nine of ten, but about one magnetic run in fifty ended in another state."}, "notes": ["r²SCAN puts Cu's and Ag's filled d levels too high, so such a compound's gap is typically 0.8 to 1.5 eV too narrow, and can close."], "structure": {"cell": {"a": 6.131, "c": 4.912}, "sites": [["Ag", "2d", "1/3", "2/3", 0.4412], ["Pd", "1a", 0, 0, 0], ["Pd", "3e", 0.5, 0, 0], ["O", "6i", 0.17, 0.83, 0.7986]], "relaxed_in": "r²SCAN", "starting_structure": "a calculated one from the Alexandria database"}, "values": {"magnetic_order": "none", "kind_of_order_is_decided_in_this_method": true, "net_moment_μB_per_formula_unit": 0.0}, "ground_state": {"method": "r²SCAN", "program": "dft", "energy_above_hull_meV_per_atom": 54}, "notes_on_the_results": {"notes": ["No lower state came from starting with parallel or opposed spins."]}}